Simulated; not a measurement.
{"formula": "K3Cu2ZnF9", "space_group": "C2", "property": "orbital make-up of the electronic states", "method": {"name": "r²SCAN+U (U = 3 eV on Cu), with Löwdin's projections of the states", "program": "our DFT code", "known_error": "In our tests on eleven compounds of Cr to Ni, VASP's U, which acts on other orbitals than our DFT code's, gave the d states 1 to 9 points more of the valence edge, in one made the lowest empty state another band's, and moved the d states' centre up by up to 0.4 eV and the anion's p down by up to 0.6 in the five where those were compared, while another choice of orbitals often changes a share by 10 to 60% of itself."}, "notes": ["Our DFT code projects the states on free atoms' orbitals, made orthogonal by Löwdin's method, and our own script averages over energy, so counts and shares are approximate.", "A shell's centre is the mean energy of the middle 80% of its filled states, over all its element's atoms, and its marks are the means around their 10% and 90% points. Its count includes its share of the bonds, so a formally empty shell has one too.", "What a shell has below the lowest energy that is counted, as in the 2s bands of N, O and F, is left out, so its count can be short.", "In our tests against measurement (in arXiv:1505.05245 and arXiv:2007.11150), r²SCAN put the d states of Zn and Cd 1.6 to 3.2 eV too high.", "Energies are from the valence-band top, and states are counted down to −12 eV, or −17 for K 3p and Zn 3d. A shell may have gaps between its marks, so its centre is a mean and needn't be a level. Weight in a distant band can pull a mark far out, and the centre too.", "The U lowers the filled states of the shell that it acts on and raises the empty ones, so these figures depend on its size.", "The shares of the highest filled and the lowest empty state are means over any states that are degenerate with them. Those within 0.3 eV can differ, since a flatter band nearby can outweigh that state.", "The rest of the states lies in shells that aren't named, such as most elements' outer s, or in no orbital, as between the atoms. Most metals' empty p shells aren't projected on, so their neighbours' counts and shares take in part of that weight.", "The remaining notes are on the crystal's structure and ground state.", "In our tests on five chlorides and bromides, the gap in r²SCAN with a U was up to 1.5 eV too narrow. We have tested no fluoride, whose gap may be several eV too narrow.", "r²SCAN+U can choose the wrong magnetic order, or give one to a crystal that really has none.", "With a U, an order of the d orbitals can distort a crystal far more than it really does."], "caution": "The crystal's structure or ground state is in some doubt; see the notes after the results.", "structure": {"cell": {"a": 9.807, "b": 5.773, "c": 7.01, "beta": 91.09}, "sites": [["K", "2a", 0, 0, 0], ["K", "4c", 0.1676, 0.5141, 0.6665], ["Cu", "4c", 0.1644, 0.5038, 0.1676], ["Zn", "2b", 0, 0.0185, 0.5], ["F", "2a", 0, 0.485, 0], ["F", "4c", 0.0783, 0.7823, 0.3314], ["F", "4c", 0.0843, 0.2779, 0.3346], ["F", "4c", 0.1715, 0.0211, 0.6659], ["F", "4c", 0.2427, 0.7201, 0.9997]], "relaxed_in": "r²SCAN+U (U = 3 eV on Cu)", "starting_structure": "a calculated one from the Alexandria database"}, "values": {"filled_shells": {"K 3p": {"electrons_per_atom": 6.0, "centre_eV": -10.94, "lower_mark_eV": -11.0, "upper_mark_eV": -10.9}, "Cu 3d": {"electrons_per_atom": 9.1, "centre_eV": -3.07, "lower_mark_eV": -5.3, "upper_mark_eV": -1.0}, "Zn 3d": {"electrons_per_atom": 9.9, "centre_eV": -3.59, "lower_mark_eV": -5.1, "upper_mark_eV": -1.6}, "F 2p": {"electrons_per_atom": 5.8, "centre_eV": -2.97, "lower_mark_eV": -5.1, "upper_mark_eV": -1.6}}, "shares_within_0.3_eV_of_the_valence_band_top_percent": {"Cu 3d": 45, "F 2p": 44, "Zn 3d": 8, "the rest": 2}, "shares_within_0.3_eV_of_the_conduction_band_bottom_percent": {"Cu 3d": 78, "F 2p": 17, "the rest": 4}, "shares_of_the_highest_filled_state_percent": {"Cu 3d": 48, "F 2p": 43, "Zn 3d": 7, "the rest": 3}, "shares_of_the_lowest_empty_state_percent": {"Cu 3d": 80, "F 2p": 15, "the rest": 4}}, "ground_state": {"method": "r²SCAN+U", "program": "our DFT code", "energy_above_hull_meV_per_atom": 10, "magnetic_order": "antiferromagnetic"}, "notes_on_the_results": {"notes": ["The highest energy at which K 3p holds most of the states is −10.82 eV, and the next band begins 4.30 eV above that.", "The remaining notes are on the crystal's structure and ground state.", "The crystal's relaxation began in space group P-3m1 with 15 atoms in the primitive cell, and didn't keep that symmetry.", "The electrons with a U may settle in several states, and this is the lowest that a search found in this cell."]}, "run_times": {"this_property": ["Our DFT code, r²SCAN+U single point with density of states (30 atoms, 60 k-points, 480-point k-mesh for the density of states, spin-polarised): 6.8 min on 16 vCPUs (Intel Xeon)."]}}